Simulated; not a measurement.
{"formula": "VFe4Ga3", "space_group": "Fmmm", "property": "Bader charges", "method": {"name": "r²SCAN, with Bader's analysis of the density", "program": "our DFT code", "known_error": "In our tests on over 100 crystals, our DFT code's and VASP's mean charges of an element differed by 0.01 e in the median, and by about 0.3 e at most, in perchlorates, where our DFT code's match a calculation with all the electrons."}, "notes": ["A Bader charge is not an oxidation state: in a salt it's usually smaller, and in an alloy it also counts how the atoms share the space.", "Our own script averages the atoms' charges, and gives any maximum of the density on a bond between two like atoms of a non-metal or metalloid to those atoms.", "Electrons between the atoms, as in an electride, count as an atom's unless the density has a maximum there.", "The remaining notes are on the crystal's structure and ground state.", "r²SCAN puts the magnetic metals Cr, Fe and Co too low in energy beside many of their compounds, so one that has been made can seem unstable, most of all where that element is among its competing phases.", "r²SCAN can give a metal moments that are too large, or that the real one lacks, and can choose the wrong order."], "caution": "The crystal's structure or ground state is in some doubt; see the notes after the results.", "values": {"mean_charges_e": {"V": 0.89, "Fe": -0.17, "Ga": -0.07}, "mean_basin_volumes_Å3": {"V": 10.2, "Fe": 12.5, "Ga": 13.2}}, "structure": {"cell": {"a": 5.707, "b": 6.288, "c": 11.084}, "sites": [["V", "4a", 0, 0, 0], ["Fe", "16j", 0.25, 0.25, 0.1233], ["Ga", "4b", 0, 0, 0.5], ["Ga", "8i", 0, 0, 0.2453]], "relaxed_in": "r²SCAN", "starting_structure": "a calculated one from the Alexandria database"}, "ground_state": {"method": "r²SCAN", "program": "our DFT code", "energy_above_hull_meV_per_atom": 134, "magnetic_order": "antiferromagnetic"}, "notes_on_the_results": {"notes": ["The remaining notes are on the crystal's structure and ground state.", "The crystal's relaxation began in space group I4/mmm with 8 atoms in the primitive cell, and didn't keep that symmetry.", "Against the structure on which the magnetic orders were first compared, the lowest one's relaxation strains the crystal by up to 6.7% and shifts atoms by up to 0.05 Å."]}, "run_times": {"this_property": ["Our DFT code, r²SCAN single point with Bader charges (16 atoms, 432 k-points, spin-polarised): 6.0 min on 16 vCPUs (Intel Xeon)."]}}